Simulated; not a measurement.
{"material": "amorphous SiO₂", "defect": "interstitial Cu", "method": "These results are calculated by density functional theory, in the hybrid HSE06 unless a key names another functional. The film is modelled by 6 periodic cells, with no surface, which were chosen from 12 for a low energy, a wide gap and few dangling bonds. First the learned potential PET-MAD-S 1.6 quenched them from the melt at about 80 K/ps, with springs to keep hot anions from pairing. r²SCAN then aged each by keeping whichever of over 100 local disturbances lowered it, and r²SCAN+rVV10 relaxed it to zero stress. Plain r²SCAN then relaxed its atoms once more. Each site is a random hollow of a cell. The film only relaxes about the defect, and isn't melted or annealed with it, so an impurity that was there during growth may be bonded otherwise. The search can move the defect by a bond or more, and to another place at each charge. Our plane-wave PAW DFT code relaxed each charge at fixed volume and spin, first in r²SCAN (500 eV) from distorted starts and from the neighbouring charges' structures, and then in HSE06 (450 eV) from the best of those, at the k-point (¼, ¼, ¼), with Γ too for the band edges. Spin–orbit coupling and zero-point motion are left out. Charged cells have Kumagai and Oba's correction, and vertical levels that of Gake et al., both in our own code, with the film's dielectric constants from perturbation theory in r²SCAN, at Γ in one to three of its cells.", "known_error": "In our tests, mostly on vacancies, H and main-group guests in oxides and nitrides, a site's thermodynamic level in HSE06 moved by 0.05 eV in VASP at the same structures (root mean square), by 0.2 in a cell four times as large, and by 0.2 with 60% more starts, which moved a mean of six sites by 0.1. Most hardly moved, and a few by 1 eV or more. Those starts moved HSE06's vertical levels by 0.4 eV, and formation energies in both HSE06 and r²SCAN by 0.2, apart from two sites in Si₃N₄. Where we compared them, HSE06's gaps of such cells lay from about 1.5 eV under measured ones (SiO₂ and AlN) to about 1 over (Nb₂O₅), so whether a level near an edge is in a real film's gap isn't settled.", "check_against_measurements": "In HSE06, eleven vertical levels in amorphous oxides were 0.9 eV from measured absorption, photoemission and detrapping energies (root mean square), which misses our bar of 0.6, though an absorption also has the attraction that these leave out. The error in a change was 1.2 eV, against 2.1 for predicting none. HSE06's thermodynamic levels in two silicate glasses failed against redox potentials in melts: under 80% of pairs were in order, and changes were worse than predicting none. A melt compensates each charge and these cells don't, and the errors follow the defect's charge, by about 1 eV for each unit.", "warnings": ["Some of these results are doubtful; see the notes after them."], "definitions": "A level is the Fermi level at which two relaxed charges are equal in energy, whatever barrier lies between them. A vertical level keeps the atoms of its first charge, and has no attraction between electron and hole. Each method's edges are its own highest filled and lowest empty levels of the same cell with nothing added. They can be tail states, and they and the film's own traps can lie on the miscoordinated atoms that a fast quench leaves. U is the level at which a charge gains an electron less that at which it loses one. It is given only at sites where every carrier is on or beside the defect, and the spin on the Cu changes in both steps with no bond between anions made or broken, so its mean needn't be the difference of the mean levels. A carrier counts as spread if under about half of it lies in a sphere of 15 atoms' volume. So small a cell can't hold a shallow, hydrogen-like state. A state with no unpaired electron is spin-restricted. Each method has its own state of each charge, which is the lowest that it found, except that one with a spread carrier has to be 0.7 eV lower to count, and one with a carrier trapped elsewhere 0.5 eV. Charges that weren't tried can be lower, as the film itself can trap further carriers. A bond is any contact within 0.45 Å of the covalent radii's sum that no third atom bridges at over 80°. Formation energies have the Fermi level at the method's own valence edge, and exchange atoms with fcc Cu. They leave out what the glass itself gained, where undoing the defect shows a gain. If the Cu held all the change, its formal valence would be the charge. An atom's spin or share is that in its Voronoi cell.", "charges_tried": ["+2", "+1", "0", "−1"], "charges_left_out_as_too_large_for_the_cell": ["+3"], "site": "3 of 6", "place_angstrom": [7.54, 10.62, 2.06], "the_host_cells_atoms_by_number_of_bonds_in_r2scan": {"O": {"2": 72}, "Si": {"4": 36}}, "structure_before_relaxing_made_from_the_r2scan_host": {"lattice_angstrom": [[11.573, 0.278, -0.173], [0.278, 11.647, -0.398], [-0.173, -0.398, 12.012]], "positions_angstrom": {"O1": [11.55, 1.8, 0.83], "O2": [6.22, 11.76, 7.34], "O3": [9.06, 4.94, 7.55], "O4": [9.46, 1.67, 4.5], "O5": [2.82, 9.29, 10.07], "O6": [7.83, 0.16, 9.58], "O7": [5.97, 9.45, 3.18], "O8": [5.04, 8.09, 9.3], "O9": [9.36, 8.62, 0.98], "O10": [10.92, 0.62, 6.37], "O11": [7.13, 5.08, 9.16], "O12": [0.29, 8.32, 0.13], "O13": [6.18, 2.17, 6.28], "O14": [11.46, 4.52, 8.47], "O15": [6.84, 6.25, 6.73], "O16": [9.42, 6.23, 2.07], "O17": [9.95, 2.42, 8.13], "O18": [7.97, 3.73, 5.26], "O19": [4.25, 6.67, 6.3], "O20": [4.4, 7.66, 2.12], "O21": [3.64, 11.32, 11.55], "O22": [7.16, 9.54, 8.37], "O23": [1.06, 10.72, 11.32], "O24": [9.03, 8.34, 3.58], "O25": [0.81, 1.28, 8.5], "O26": [10.84, 4.31, 1.14], "O27": [2.21, 3.88, 9.85], "O28": [11.27, 8.5, 5.04], "O29": [9.69, 3.98, 3.41], "O30": [7.28, 8.12, 10.61], "O31": [9.84, 0.25, 11.17], "O32": [7.1, 7.46, 2.0], "O33": [9.38, 9.54, 9.69], "O34": [6.67, 11.41, 4.75], "O35": [1.03, 6.26, 1.43], "O36": [5.77, 2.05, 1.22], "O37": [2.91, 9.65, 0.79], "O38": [0.55, 5.64, 10.83], "O39": [10.62, 11.47, 8.32], "O40": [3.7, 2.53, 2.79], "O41": [3.81, 9.52, 7.5], "O42": [4.88, 0.26, 3.14], "O43": [10.87, 10.9, 0.81], "O44": [11.3, 9.16, 2.58], "O45": [2.97, 0.24, 9.46], "O46": [2.83, 4.79, 7.46], "O47": [3.2, 2.32, 7.94], "O48": [2.83, 7.27, -0.07], "O49": [8.33, 0.5, 6.56], "O50": [5.54, 6.06, 10.92], "O51": [5.14, 8.74, -0.09], "O52": [2.07, 9.24, 5.57], "O53": [10.55, 3.68, 5.95], "O54": [6.18, 2.53, 3.71], "O55": [4.28, 10.4, 4.9], "O56": [2.76, 7.27, 8.41], "O57": [4.34, 1.89, 10.96], "O58": [8.51, 7.28, 8.47], "O59": [1.81, 7.33, 3.75], "O60": [1.57, 6.69, 6.22], "O61": [5.64, 11.17, 9.85], "O62": [9.91, 10.68, 4.3], "O63": [0.06, 3.0, 11.02], "O64": [4.72, 4.18, 9.17], "O65": [2.75, 4.99, 2.92], "O66": [5.87, 7.0, 4.3], "O67": [11.7, 5.56, 3.37], "O68": [1.82, 3.33, 1.11], "O69": [5.49, 4.56, 5.28], "O70": [2.43, 0.01, 6.89], "O71": [6.23, 3.59, 11.29], "O72": [4.28, 4.17, 0.85], "Si73": [10.28, 3.91, 7.55], "Si74": [9.55, 11.15, 9.48], "Si75": [2.54, 10.13, 11.44], "Si76": [1.23, 6.99, 0.02], "Si77": [10.85, 9.31, 1.02], "Si78": [2.36, 0.97, 8.18], "Si79": [3.82, 8.29, 0.74], "Si80": [5.73, 7.65, 10.69], "Si81": [1.28, 7.89, 5.18], "Si82": [9.57, 0.42, 5.51], "Si83": [10.37, 9.19, 3.91], "Si84": [8.11, 8.6, 9.3], "Si85": [7.85, 5.89, 7.96], "Si86": [3.59, 8.6, 8.82], "Si87": [5.63, 6.13, 5.65], "Si88": [6.75, 11.07, 8.69], "Si89": [8.7, 7.67, 2.13], "Si90": [5.91, 4.7, 10.13], "Si91": [0.65, 4.19, 10.08], "Si92": [2.87, 6.34, 7.09], "Si93": [5.47, 10.8, 3.89], "Si94": [10.89, 1.11, 7.92], "Si95": [5.82, 7.87, 2.92], "Si96": [3.24, 10.19, 6.12], "Si97": [6.72, 0.65, 6.44], "Si98": [4.03, 0.35, 10.66], "Si99": [0.32, 3.05, 0.6], "Si100": [9.45, 3.27, 4.8], "Si101": [10.43, 5.05, 2.49], "Si102": [5.29, 3.13, 0.09], "Si103": [1.47, 5.98, 2.95], "Si104": [3.26, 3.78, 8.63], "Si105": [3.12, 3.77, 1.92], "Si106": [5.14, 1.8, 2.71], "Si107": [6.44, 3.27, 5.12], "Si108": [11.2, 0.36, 0.21], "Cu109": [7.54, 10.62, 2.06]}}, "gap_in_hse06_ev": 7.48, "gap_in_r2scan_ev": 6.37, "levels": [{"charges": "+2/+1", "above_valence_edge_in_hse06_ev": 1.15, "below_conduction_edge_in_hse06_ev": 6.33, "above_valence_edge_in_r2scan_ev": 0.36}, {"charges": "+1/0", "above_valence_edge_in_hse06_ev": 5.26, "below_conduction_edge_in_hse06_ev": 2.22, "above_valence_edge_in_r2scan_ev": 4.32}, {"charges": "0/−1", "above_valence_edge_in_hse06_ev": 5.58, "below_conduction_edge_in_hse06_ev": 1.9, "above_valence_edge_in_r2scan_ev": 4.43}], "vertical_levels": [{"from_charge": "+2", "to_charge": "+1", "above_valence_edge_in_hse06_ev": 2.77, "below_conduction_edge_in_hse06_ev": 4.7}, {"from_charge": "+1", "to_charge": "+2", "above_valence_edge_in_hse06_ev": -0.8, "below_conduction_edge_in_hse06_ev": 8.27, "notes_on_hse06": ["Here it lies within the valence band."]}, {"from_charge": "+1", "to_charge": "0", "above_valence_edge_in_hse06_ev": 6.9, "below_conduction_edge_in_hse06_ev": 0.58}, {"from_charge": "0", "to_charge": "+1", "above_valence_edge_in_hse06_ev": 3.3, "below_conduction_edge_in_hse06_ev": 4.18}, {"from_charge": "0", "to_charge": "−1", "above_valence_edge_in_hse06_ev": 7.32, "below_conduction_edge_in_hse06_ev": 0.16}, {"from_charge": "−1", "to_charge": "0", "above_valence_edge_in_hse06_ev": 3.77, "below_conduction_edge_in_hse06_ev": 3.71}], "u_by_charge_in_hse06_ev": {"+1": 4.11, "0": 0.32}, "states_in_hse06": [{"charge": "+2", "unpaired_electrons": 1, "carriers": "on or beside the defect", "lowest_of_the_charges_tried_at_fermi_levels": "below 1.15 eV", "formation_energy_in_r2scan_ev": -1.2, "correction_included_in_hse06_ev": 1.99, "bonds_of_the_added_Cu": "O at 1.92, O at 1.93, O at 1.95, O at 1.99 Å", "atoms_with_most_spin": [{"atom": "Cu109", "spin": 0.74}], "unpaired_electrons_tried_in_either_method": [1], "starts": {"HSE06": 1, "r²SCAN": 15}, "largest_force_ev_per_angstrom": 0.035, "relaxed_positions_of_atoms_that_moved_over_0.15_angstrom": {"O7": [6.14, 9.48, 3.34], "O16": [9.46, 6.3, 2.21], "O20": [4.4, 7.86, 2.21], "O24": [8.97, 8.51, 3.54], "O62": [9.72, 10.64, 4.38], "Cu109": [7.87, 9.99, 4.07]}}, {"charge": "+1", "unpaired_electrons": 0, "carriers": "on or beside the defect", "lowest_of_the_charges_tried_at_fermi_levels": "above 1.15 eV and below 5.26 eV", "formation_energy_in_r2scan_ev": -0.84, "correction_included_in_hse06_ev": 0.58, "bonds_of_the_added_Cu": "O at 1.94, O at 1.98 Å", "other_minima": [{"uncorrected_energy_over_this_in_hse06_ev": 0.15, "unpaired_electrons": 0}, {"uncorrected_energy_over_this_in_hse06_ev": 0.16, "unpaired_electrons": 0}], "unpaired_electrons_tried_in_either_method": [0, 2], "starts": {"HSE06": 3, "r²SCAN": 16}, "largest_force_ev_per_angstrom": 0.036, "relaxed_positions_of_atoms_that_moved_over_0.15_angstrom": {"O11": [7.03, 5.13, 9.0], "O15": [7.06, 6.39, 6.53], "O19": [4.36, 6.65, 6.45], "O24": [9.05, 8.24, 3.73], "Cu109": [8.19, 7.39, 5.24]}}, {"charge": "0", "unpaired_electrons": 1, "carriers": "on or beside the defect", "lowest_of_the_charges_tried_at_fermi_levels": "above 5.26 eV and below 5.58 eV", "formation_energy_in_r2scan_ev": 3.47, "bonds_of_the_added_Cu": "none", "atoms_with_most_spin": [{"atom": "Cu109", "spin": 0.74}], "other_minima": [{"uncorrected_energy_over_this_in_hse06_ev": 0.25, "unpaired_electrons": 1}], "unpaired_electrons_tried_in_either_method": [1], "starts": {"HSE06": 3, "r²SCAN": 25}, "largest_force_ev_per_angstrom": 0.008, "relaxed_positions_of_atoms_that_moved_over_0.15_angstrom": {"Cu109": [7.9, 11.52, 1.0]}}, {"charge": "−1", "unpaired_electrons": 0, "carriers": "on or beside the defect", "lowest_of_the_charges_tried_at_fermi_levels": "above 5.58 eV", "formation_energy_in_r2scan_ev": 7.9, "correction_included_in_hse06_ev": 0.28, "bonds_of_the_added_Cu": "O at 1.87, Si at 2.13 Å", "other_minima": [{"uncorrected_energy_over_this_in_hse06_ev": 0.49, "unpaired_electrons": 0}], "unpaired_electrons_tried_in_either_method": [0], "starts": {"HSE06": 2, "r²SCAN": 27}, "largest_force_ev_per_angstrom": 0.022, "relaxed_positions_of_atoms_that_moved_over_0.15_angstrom": {"O1": [11.3, 1.99, 0.79], "O2": [6.31, 11.92, 7.43], "O3": [8.97, 4.79, 7.54], "O4": [9.44, 1.45, 4.64], "O6": [7.97, 0.08, 9.66], "O8": [4.98, 8.24, 9.36], "O9": [8.29, 7.18, 0.83], "O10": [10.9, 0.4, 6.49], "O11": [7.03, 4.99, 9.09], "O12": [0.6, 8.49, 0.13], "O13": [6.52, 2.26, 6.26], "O16": [9.09, 5.69, 2.89], "O18": [8.15, 3.72, 4.89], "O19": [4.26, 6.24, 6.79], "O20": [4.29, 7.8, 2.23], "O21": [3.79, 11.34, 11.51], "O23": [1.22, 11.08, 11.33], "O24": [8.95, 8.19, 3.4], "O26": [10.75, 4.54, 1.18], "O27": [2.09, 3.68, 9.98], "O28": [11.21, 8.3, 4.93], "O29": [10.37, 3.49, 3.47], "O30": [7.27, 8.26, 10.52], "O31": [9.86, -0.14, 11.43], "O32": [6.76, 6.87, 2.86], "O33": [9.47, 9.41, 9.49], "O34": [6.53, 11.48, 4.83], "O35": [1.17, 6.28, 1.38], "O38": [0.68, 5.74, 10.79], "O39": [10.8, 11.47, 8.55], "O41": [3.69, 9.46, 7.44], "O43": [11.53, 11.08, 1.16], "O44": [11.28, 9.02, 2.49], "O46": [2.41, 4.79, 7.72], "O48": [2.99, 7.34, -0.08], "O49": [8.33, 0.23, 6.61], "O51": [5.26, 8.77, 0.01], "O52": [1.91, 9.31, 5.52], "O53": [10.57, 3.52, 6.05], "O56": [2.66, 7.31, 8.56], "O62": [9.89, 10.46, 4.33], "O63": [-0.14, 3.18, 11.09], "O64": [4.56, 4.27, 9.25], "O66": [5.19, 7.25, 4.74], "O69": [5.65, 4.58, 5.19], "Si74": [9.67, 11.02, 9.59], "Si76": [1.37, 7.09, 0.0], "Si77": [10.99, 9.52, 0.92], "Si82": [9.59, 0.16, 5.58], "Si83": [10.3, 8.99, 3.76], "Si87": [5.52, 6.08, 5.81], "Si89": [8.31, 7.03, 2.39], "Si92": [2.74, 6.3, 7.3], "Si95": [5.56, 7.82, 3.26], "Si99": [0.16, 3.22, 0.64], "Si100": [9.63, 3.05, 4.8], "Si101": [10.46, 4.9, 2.72], "Si104": [3.12, 3.77, 8.74], "Si107": [6.6, 3.29, 5.0], "Si108": [11.33, 0.46, 0.35], "Cu109": [9.09, 8.78, 0.3]}}], "notes_on_the_results": {"warnings": ["HSE06 often shares a hole between two O in silica, as at five of our six sites of Al there, where spin resonance finds it on one."]}}